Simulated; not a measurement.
{"formula": "Co4N", "space_group": "Pm-3m", "property": "electric field gradients and quadrupole couplings", "method": {"name": "r²SCAN", "program": "dft", "known_error": "In our tests on 74 crystals, none a known magnet or with a U, 83 quadrupole couplings lay typically 10% from the measured ones, but small ones can be far off, and in four salts with nearly degenerate d orbitals Fe's Mössbauer splittings were mostly 1.6 to 3 times too large."}, "notes": ["The gradients are for atoms at rest. Vzz is the tensor's principal value of largest size. A coupling is the size of eQVzz/h, for the isotope's tabulated quadrupole moment Q (Stone, IAEA, INDC(NDS)-0833, 2021). A site's number counts its element's sites in the structure's order.", "The gradients are those of the magnetic state, whose order, uneven filling of the orbitals or slight distortion can give a site a gradient or an asymmetry that the structure's symmetry forbids. Where it makes a site's atoms differ, the largest is given. An NQR line leaves out the hyperfine field of that order, which would split it.", "The remaining notes are on the crystal's structure and ground state.", "r²SCAN can give a metal moments that are too large, or that the real one lacks, and can choose the wrong order.", "r²SCAN puts the magnetic metals Cr, Fe and Co too low in energy beside many of their compounds, so this crystal's energy above the hull may be too high."], "structure": {"cell": {"a": 3.704}, "sites": [["Co", "1a", 0, 0, 0], ["Co", "3c", 0, 0.5, 0.5], ["N", "1b", 0.5, 0.5, 0.5]], "relaxed_in": "r²SCAN", "starting_structure": "a calculated one from the Materials Cloud three-dimensional crystals database, as copied in the data set Massive Atomic Diversity"}, "values": {"sites": {"Co1": {"Vzz_1e21_V_per_m2": 0.0}, "Co2": {"Vzz_1e21_V_per_m2": -2.45, "asymmetry": 0.0, "Vzz_axis": "along ⟨100⟩ (towards a neighbouring N)", "isotope": "59Co", "quadrupole_coupling_size_MHz": 24.9, "highest_NQR_line_MHz": 5.34}, "N": {"Vzz_1e21_V_per_m2": 0.0}}}, "ground_state": {"method": "r²SCAN", "program": "dft", "energy_above_hull_meV_per_atom": 94, "magnetic_order": "ferromagnetic"}, "notes_on_the_results": {"notes": ["By Löwdin's projections, Co2's d orbitals hold 7.74 electrons, and dxy + dx²−y² − (dxz + dyz)/2 − dz² is +0.32, with z along the axis of Vzz. These counts move charge from anions to cations, so they compare only between sites with like neighbours, and to about 0.03 electron. A positive imbalance makes Vzz more positive, but uneven p orbitals, which aren't counted, often outweigh it."]}, "run_times": {"this_property": ["r²SCAN single point with electric field gradients, 2 runs (5 atoms, spin-polarised): 37 s (3,456 k-points) and 76 s (8,788 k-points) on 4 vCPUs (Intel Xeon).", "r²SCAN single point (5 atoms, 13×13×13 k-mesh, spin-polarised): 25 s on 4 vCPUs (Intel Xeon).", "Together these used 9.2 vCPU-minutes."]}}